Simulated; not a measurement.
{"material": "amorphous Si₀.₈La₀.₂O₁.₆₃N₀.₁₈ on GaN", "family": "amorphous insulators on GaN and silicon carbide", "design": {"channel": "GaN", "host": "Si", "guest": "La", "share": 0.2, "nitrogen": 0.1}, "what": "one periodic stack of amorphous Si₀.₈La₀.₂O₁.₆₃N₀.₁₈ and GaN(0001), with two interfaces", "formula": "Ga120La8H18N128O73Si32", "method": "Quenched from the melt with the learned potential PET-MAD, and partly relaxed in r²SCAN with the channel's inner planes held. The barriers use this stack's line-up, HSE06 edges for the channel, and dielectric-dependent PBE0 edges for the vibrating glass. The channel is two mirrored halves, whose backs are capped with hydrogen and face each other across a gap.", "check_against_measurements": {"summary": "Barriers for holes were compared with 18 photoemission values from three groups, mostly of simple oxides on GaN. A change of insulator within one group's values was 0.63 eV off, against 1.03 eV for predicting no change, but among the metal oxides alone it was hardly better than predicting no change. Barriers for electrons failed the same check (1.6 eV off, no better than no change), and oxynitrides, the interface's own dipole and the other properties are unchecked.", "properties": {"barrier for holes": {"bar": "missed, with an error in a change of 0.63 eV, where 0.5 was allowed and predicting no change gives 1.03", "least_change_taken_as_resolved": "0.65 eV"}}, "failed": {"barrier for electrons": "an error in a change of 1.63 eV, against a bar of 0.50 and 1.60 for predicting no change"}}, "known_limit": "Against 12 measured cases on GaN and SiC, ten of this method's conduction edges were within about 0.8 eV, as often high as low. MgO's was about 3 eV too low, and that of an oxide of Al and Ti 1.5 eV too high. So a change in the barrier for electrons between insulators was no better than predicting none.", "caveats": ["By our own rule, a cell is partly crystallised if its cations' strongest Bragg peak is over half a perfect crystal's. Glassy ones have 0.15 to 0.4 of it, and some lie between.", "The hybrid's gaps of these glasses can miss those of real films by about 2 eV either way. Silica's is 9.9 eV against a measured 8.9 (Afanas'ev and Stesmans, 2000), and MgO's barriers on GaN are 2.3 eV for holes and 0.1 for electrons, against a measured 1.2 and 2.8 (Supardan and colleagues, 2019)."], "against_photoemission": "This very pair wasn't compared. In the check's SiO₂ on GaN, the barrier for holes is within 0.1 eV of the median of 2 series of measurements (whose values span 1.2 eV). Nitrogen moves the valence edge, and this design may miss by another amount.", "quench_ps": 13.8, "partly_crystallised": false, "strongest_bragg_peak_of_the_cations": 0.186, "barriers_ev": {"electrons": 2.701, "holes": 1.631}, "r2scan_gap_at_one_k_point_ev": 1.639, "largest_force_left_ev_angstrom": 0.14, "structure_from_learned_potential": {"lattice_angstrom": [[9.567, 5.524, 0.0], [-9.567, 5.524, 0.0], [0.0, 0.0, 46.915]], "sites_fractional": [["Ga", 0.9994, 0.4996, 0.5982], ["Ga", 0.1675, 0.8358, 0.5969], ["Ga", 0.0043, 0.0046, 0.6003], ["Ga", 0.1582, 0.3285, 0.5962], ["Ga", 0.3335, 0.6675, 0.5909], ["Ga", 0.3373, 0.1675, 0.5969], ["Ga", 0.5003, 0.5011, 0.5971], ["Ga", 0.668, 0.8321, 0.599], ["Ga", 0.5029, 0.0001, 0.5999], ["Ga", 0.667, 0.335, 0.6005], ["Ga", 0.8332, 0.6678, 0.5964], ["Ga", 0.8306, 0.177, 0.5988], ["N", 0.1663, 0.6683, 0.5842], ["N", 0.3371, 0.9977, 0.5841], ["N", 0.1681, 0.167, 0.5841], ["N", 0.3299, 0.4978, 0.5848], ["N", 0.5018, 0.8333, 0.5841], ["N", 0.5005, 0.3346, 0.584], ["N", 0.6672, 0.6695, 0.5833], ["N", 0.836, 0.0066, 0.5873], ["N", 0.6607, 0.1676, 0.5843], ["N", 0.8349, 0.5003, 0.5846], ["N", 0.9996, 0.8364, 0.5845], ["N", 0.9959, 0.3358, 0.5825], ["Ga", 0.1646, 0.6666, 0.5418], ["Ga", 0.3348, 0.9999, 0.5428], ["Ga", 0.1667, 0.1658, 0.5427], ["Ga", 0.3331, 0.498, 0.542], ["Ga", 0.5023, 0.8357, 0.5421], ["Ga", 0.5007, 0.333, 0.5429], ["Ga", 0.667, 0.6675, 0.5423], ["Ga", 0.8346, 0.0018, 0.544], ["Ga", 0.6656, 0.1673, 0.5431], ["Ga", 0.8328, 0.4989, 0.5431], ["Ga", 0.9996, 0.8342, 0.5428], ["Ga", 0.9985, 0.3334, 0.542], ["N", 0.0, 0.5, 0.5291], ["N", 0.1667, 0.8333, 0.5291], ["N", 0.0, 0.0, 0.5291], ["N", 0.1667, 0.3333, 0.5291], ["N", 0.3333, 0.6667, 0.5291], ["N", 0.3333, 0.1667, 0.5291], ["N", 0.5, 0.5, 0.5291], ["N", 0.6667, 0.8333, 0.5291], ["N", 0.5, 0.0, 0.5291], ["N", 0.6667, 0.3333, 0.5291], ["N", 0.8333, 0.6667, 0.5291], ["N", 0.8333, 0.1667, 0.5291], ["Ga", 0.0, 0.5, 0.4873], ["Ga", 0.1667, 0.8333, 0.4873], ["Ga", 0.0, 0.0, 0.4873], ["Ga", 0.1667, 0.3333, 0.4873], ["Ga", 0.3333, 0.6667, 0.4873], ["Ga", 0.3333, 0.1667, 0.4873], ["Ga", 0.5, 0.5, 0.4873], ["Ga", 0.6667, 0.8333, 0.4873], ["Ga", 0.5, 0.0, 0.4873], ["Ga", 0.6667, 0.3333, 0.4873], ["Ga", 0.8333, 0.6667, 0.4873], ["Ga", 0.8333, 0.1667, 0.4873], ["N", 0.1667, 0.6667, 0.4737], ["N", 0.3333, 1.0, 0.4737], ["N", 0.1667, 0.1667, 0.4737], ["N", 0.3333, 0.5, 0.4737], ["N", 0.5, 0.8333, 0.4737], ["N", 0.5, 0.3333, 0.4737], ["N", 0.6667, 0.6667, 0.4737], ["N", 0.8333, 1.0, 0.4737], ["N", 0.6667, 0.1667, 0.4737], ["N", 0.8333, 0.5, 0.4737], ["N", 0.0, 0.8333, 0.4737], ["N", 1.0, 0.3333, 0.4737], ["Ga", 0.1667, 0.6667, 0.432], ["Ga", 0.3333, 1.0, 0.432], ["Ga", 0.1667, 0.1667, 0.432], ["Ga", 0.3333, 0.5, 0.432], ["Ga", 0.5, 0.8333, 0.432], ["Ga", 0.5, 0.3333, 0.432], ["Ga", 0.6667, 0.6667, 0.432], ["Ga", 0.8333, 1.0, 0.432], ["Ga", 0.6667, 0.1667, 0.432], ["Ga", 0.8333, 0.5, 0.432], ["Ga", 0.0, 0.8333, 0.432], ["Ga", 1.0, 0.3333, 0.432], ["N", 0.0, 0.5, 0.4183], ["N", 0.1667, 0.8333, 0.4183], ["N", 0.0, 0.0, 0.4183], ["N", 0.1667, 0.3333, 0.4183], ["N", 0.3333, 0.6667, 0.4183], ["N", 0.3333, 0.1667, 0.4183], ["N", 0.5, 0.5, 0.4183], ["N", 0.6667, 0.8333, 0.4183], ["N", 0.5, 0.0, 0.4183], ["N", 0.6667, 0.3333, 0.4183], ["N", 0.8333, 0.6667, 0.4183], ["N", 0.8333, 0.1667, 0.4183], ["Ga", 0.0, 0.5, 0.3766], ["Ga", 0.1667, 0.8333, 0.3766], ["Ga", 0.0, 0.0, 0.3766], ["Ga", 0.1667, 0.3333, 0.3766], ["Ga", 0.3333, 0.6667, 0.3766], ["Ga", 0.3333, 0.1667, 0.3766], ["Ga", 0.5, 0.5, 0.3766], ["Ga", 0.6667, 0.8333, 0.3766], ["Ga", 0.5, 0.0, 0.3766], ["Ga", 0.6667, 0.3333, 0.3766], ["Ga", 0.8333, 0.6667, 0.3766], ["Ga", 0.8333, 0.1667, 0.3766], ["N", 0.1667, 0.6667, 0.363], ["N", 0.3333, 1.0, 0.363], ["N", 0.1667, 0.1667, 0.363], ["N", 0.3333, 0.5, 0.363], ["N", 0.5, 0.8333, 0.363], ["N", 0.5, 0.3333, 0.363], ["N", 0.6667, 0.6667, 0.363], ["N", 0.8333, 1.0, 0.363], ["N", 0.6667, 0.1667, 0.363], ["N", 0.8333, 0.5, 0.363], ["N", 0.0, 0.8333, 0.363], ["N", 1.0, 0.3333, 0.363], ["H", 0.3333, 1.0, 0.3412], ["H", 0.1667, 0.1667, 0.3412], ["H", 0.3333, 0.5, 0.3412], ["H", 0.5, 0.8333, 0.3412], ["H", 0.6667, 0.6667, 0.3412], ["H", 0.6667, 0.1667, 0.3412], ["H", 0.8333, 0.5, 0.3412], ["H", 0.0, 0.8333, 0.3412], ["H", 1.0, 0.3333, 0.3412], ["Ga", 0.0036, 0.5115, 0.9972], ["Ga", 0.1589, 0.8444, 0.0009], ["Ga", 0.0129, 0.9925, 0.0012], ["Ga", 0.1842, 0.3253, 0.996], ["Ga", 0.3322, 0.6677, 0.0023], ["Ga", 0.3304, 0.174, 0.997], ["Ga", 0.5022, 0.4985, 0.9999], ["Ga", 0.671, 0.8329, 0.0006], ["Ga", 0.4927, 0.0134, 0.9991], ["Ga", 0.6674, 0.3346, 0.9984], ["Ga", 0.8275, 0.6594, 0.0081], ["Ga", 0.8305, 0.1588, 0.9973], ["N", 0.1651, 0.6753, 0.0132], ["N", 0.3272, 0.004, 0.0147], ["N", 0.1629, 0.1619, 0.0158], ["N", 0.3353, 0.4994, 0.0136], ["N", 0.503, 0.8422, 0.0114], ["N", 0.5031, 0.3319, 0.0132], ["N", 0.6635, 0.6651, 0.0149], ["N", 0.8424, 0.0005, 0.0124], ["N", 0.6711, 0.1695, 0.0124], ["N", 0.832, 0.4944, 0.0146], ["N", 0.9889, 0.8224, 0.0174], ["N", 0.0059, 0.3354, 0.0067], ["Ga", 0.1657, 0.6681, 0.055], ["Ga", 0.3327, 0.0012, 0.0554], ["Ga", 0.1671, 0.1667, 0.0559], ["Ga", 0.3331, 0.4985, 0.0551], ["Ga", 0.5004, 0.8355, 0.0545], ["Ga", 0.4999, 0.3319, 0.0546], ["Ga", 0.6644, 0.6661, 0.0566], ["Ga", 0.8358, 0.0011, 0.0547], ["Ga", 0.6674, 0.1672, 0.0545], ["Ga", 0.833, 0.497, 0.0562], ["Ga", 0.0003, 0.8337, 0.0577], ["Ga", 0.0019, 0.3334, 0.053], ["N", 0.0, 0.5, 0.069], ["N", 0.1667, 0.8333, 0.069], ["N", 0.0, 0.0, 0.069], ["N", 0.1667, 0.3333, 0.069], ["N", 0.3333, 0.6667, 0.069], ["N", 0.3333, 0.1667, 0.069], ["N", 0.5, 0.5, 0.069], ["N", 0.6667, 0.8333, 0.069], ["N", 0.5, 0.0, 0.069], ["N", 0.6667, 0.3333, 0.069], ["N", 0.8333, 0.6667, 0.069], ["N", 0.8333, 0.1667, 0.069], ["Ga", 0.0, 0.5, 0.1107], ["Ga", 0.1667, 0.8333, 0.1107], ["Ga", 0.0, 0.0, 0.1107], ["Ga", 0.1667, 0.3333, 0.1107], ["Ga", 0.3333, 0.6667, 0.1107], ["Ga", 0.3333, 0.1667, 0.1107], ["Ga", 0.5, 0.5, 0.1107], ["Ga", 0.6667, 0.8333, 0.1107], ["Ga", 0.5, 0.0, 0.1107], ["Ga", 0.6667, 0.3333, 0.1107], ["Ga", 0.8333, 0.6667, 0.1107], ["Ga", 0.8333, 0.1667, 0.1107], ["N", 0.1667, 0.6667, 0.1244], ["N", 0.3333, 1.0, 0.1244], ["N", 0.1667, 0.1667, 0.1244], ["N", 0.3333, 0.5, 0.1244], ["N", 0.5, 0.8333, 0.1244], ["N", 0.5, 0.3333, 0.1244], ["N", 0.6667, 0.6667, 0.1244], ["N", 0.8333, 1.0, 0.1244], ["N", 0.6667, 0.1667, 0.1244], ["N", 0.8333, 0.5, 0.1244], ["N", 0.0, 0.8333, 0.1244], ["N", 1.0, 0.3333, 0.1244], ["Ga", 0.1667, 0.6667, 0.1661], ["Ga", 0.3333, 1.0, 0.1661], ["Ga", 0.1667, 0.1667, 0.1661], ["Ga", 0.3333, 0.5, 0.1661], ["Ga", 0.5, 0.8333, 0.1661], ["Ga", 0.5, 0.3333, 0.1661], ["Ga", 0.6667, 0.6667, 0.1661], ["Ga", 0.8333, 1.0, 0.1661], ["Ga", 0.6667, 0.1667, 0.1661], ["Ga", 0.8333, 0.5, 0.1661], ["Ga", 0.0, 0.8333, 0.1661], ["Ga", 1.0, 0.3333, 0.1661], ["N", 0.0, 0.5, 0.1797], ["N", 0.1667, 0.8333, 0.1797], ["N", 0.0, 0.0, 0.1797], ["N", 0.1667, 0.3333, 0.1797], ["N", 0.3333, 0.6667, 0.1797], ["N", 0.3333, 0.1667, 0.1797], ["N", 0.5, 0.5, 0.1797], ["N", 0.6667, 0.8333, 0.1797], ["N", 0.5, 0.0, 0.1797], ["N", 0.6667, 0.3333, 0.1797], ["N", 0.8333, 0.6667, 0.1797], ["N", 0.8333, 0.1667, 0.1797], ["Ga", 0.0, 0.5, 0.2214], ["Ga", 0.1667, 0.8333, 0.2214], ["Ga", 0.0, 0.0, 0.2214], ["Ga", 0.1667, 0.3333, 0.2214], ["Ga", 0.3333, 0.6667, 0.2214], ["Ga", 0.3333, 0.1667, 0.2214], ["Ga", 0.5, 0.5, 0.2214], ["Ga", 0.6667, 0.8333, 0.2214], ["Ga", 0.5, 0.0, 0.2214], ["Ga", 0.6667, 0.3333, 0.2214], ["Ga", 0.8333, 0.6667, 0.2214], ["Ga", 0.8333, 0.1667, 0.2214], ["N", 0.1667, 0.6667, 0.2351], ["N", 0.3333, 1.0, 0.2351], ["N", 0.1667, 0.1667, 0.2351], ["N", 0.3333, 0.5, 0.2351], ["N", 0.5, 0.8333, 0.2351], ["N", 0.5, 0.3333, 0.2351], ["N", 0.6667, 0.6667, 0.2351], ["N", 0.8333, 1.0, 0.2351], ["N", 0.6667, 0.1667, 0.2351], ["N", 0.8333, 0.5, 0.2351], ["N", 0.0, 0.8333, 0.2351], ["N", 1.0, 0.3333, 0.2351], ["H", 0.3333, 1.0, 0.2568], ["H", 0.1667, 0.1667, 0.2568], ["H", 0.3333, 0.5, 0.2568], ["H", 0.5, 0.8333, 0.2568], ["H", 0.6667, 0.6667, 0.2568], ["H", 0.6667, 0.1667, 0.2568], ["H", 0.8333, 0.5, 0.2568], ["H", 0.0, 0.8333, 0.2568], ["H", 1.0, 0.3333, 0.2568], ["O", 0.5343, 0.8896, 0.9356], ["O", 0.7979, 0.6145, 0.9267], ["O", 0.5349, 0.9817, 0.6378], ["Si", 0.4953, 0.8978, 0.7149], ["La", 0.6088, 0.1626, 0.9292], ["Si", 0.4684, 0.1647, 0.8469], ["O", 0.6675, 0.7327, 0.7172], ["O", 0.8223, 0.7304, 0.7586], ["Si", 0.5645, 0.3677, 0.7565], ["O", 0.8022, 0.2462, 0.6332], ["N", 0.2786, 0.2683, 0.9652], ["O", 0.8543, 0.976, 0.7399], ["Si", 0.5881, 0.5723, 0.7064], ["La", 0.4617, 0.4862, 0.8192], ["N", 0.1779, 0.1592, 0.8073], ["O", 0.1847, 0.6811, 0.7978], ["O", 0.6579, 0.3789, 0.6378], ["Si", 0.0982, 0.754, 0.7839], ["O", 0.3062, 0.0489, 0.8429], ["O", 0.8088, 0.0724, 0.8556], ["O", 0.5497, 0.2036, 0.8788], ["O", 0.9759, 0.5882, 0.9629], ["O", 0.1599, 0.8481, 0.6363], ["N", 0.4249, 0.3298, 0.777], ["Si", 0.4068, 0.3927, 0.9428], ["O", 0.1908, 0.1321, 0.7468], ["O", 0.7681, 0.9553, 0.9116], ["La", 0.9911, 0.2148, 0.8169], ["La", 0.6034, 0.9521, 0.8291], ["Si", 0.2783, 0.4119, 0.6895], ["O", 0.5232, 0.5208, 0.6355], ["O", 0.047, 0.008, 0.6397], ["O", 0.1578, 0.6286, 0.8514], ["Si", 0.2596, 0.5613, 0.9356], ["O", 0.345, 0.4842, 0.9275], ["O", 0.7565, 0.0895, 0.9589], ["Si", 0.8613, 0.0709, 0.888], ["Si", 0.8217, 0.8183, 0.7316], ["Si", 0.1172, 0.5514, 0.8193], ["N", 0.6512, 0.0391, 0.7331], ["O", 0.8572, 0.7674, 0.8786], ["O", 0.6097, 0.6757, 0.897], ["Si", 0.2177, 0.529, 0.8625], ["Si", 0.42, 0.8453, 0.9083], ["La", 0.032, 0.0994, 0.6905], ["O", 0.1741, 0.9155, 0.7959], ["O", 0.6809, 0.5539, 0.6813], ["O", 0.4334, 0.53, 0.6974], ["O", 0.1186, 0.9119, 0.8955], ["O", 0.5716, 0.7235, 0.84], ["N", 0.4458, 0.3084, 0.9161], ["O", 0.659, 0.8283, 0.6378], ["O", 0.041, 0.5205, 0.6372], ["Si", 0.0819, 0.4144, 0.6527], ["Si", 0.8472, 0.5106, 0.9412], ["O", 0.7217, 0.3742, 0.9582], ["O", 0.2173, 0.4743, 0.8283], ["Si", 0.7374, 0.6414, 0.897], ["O", 0.9413, 0.6632, 0.7974], ["O", 0.122, 0.5198, 0.7472], ["O", 0.4691, 0.0314, 0.703], ["O", 0.9984, 0.0553, 0.8841], ["Si", 0.789, 0.6141, 0.7835], ["Si", 0.9889, 0.3777, 0.908], ["O", 0.5392, 0.5015, 0.9619], ["Si", 0.7972, 0.0767, 0.753], ["Si", 0.0943, 0.3643, 0.7455], ["Si", 0.614, 0.158, 0.7171], ["Si", 0.6595, 0.5197, 0.647], ["O", 0.2877, 0.6828, 0.912], ["O", 0.3843, 0.968, 0.912], ["O", 0.4595, 0.3146, 0.8514], ["O", 0.5335, 0.8455, 0.6856], ["O", 0.6706, 0.4915, 0.8801], ["O", 0.2471, 0.2636, 0.6779], ["Si", 0.2471, 0.2317, 0.7748], ["Si", 0.5285, 0.3429, 0.8852], ["O", 0.8816, 0.437, 0.9133], ["O", 0.883, 0.2118, 0.9044], ["O", 0.9293, 0.2377, 0.7453], ["O", 0.5604, 0.2335, 0.7394], ["O", 0.2923, 0.6366, 0.9652], ["Si", 0.5224, 0.7107, 0.8731], ["O", 0.6759, 0.6119, 0.8048], ["O", 0.975, 0.4127, 0.8124], ["O", 0.1769, 0.9792, 0.6824], ["O", 0.7674, 0.0559, 0.6698], ["O", 0.4642, 0.1003, 0.9662], ["O", 0.5599, 0.1327, 0.8257], ["O", 0.9362, 0.8497, 0.7072], ["O", 0.7155, 0.2514, 0.691], ["Si", 0.1754, 0.0176, 0.8214], ["O", 0.3695, 0.5595, 0.872], ["O", 0.8127, 0.6506, 0.6357], ["O", 0.0929, 0.3016, 0.6326], ["O", 0.7852, 0.0637, 0.7877], ["O", 0.1681, 0.351, 0.717], ["La", 0.2595, 0.9828, 0.7304], ["O", 0.1171, 0.9481, 0.9724], ["Si", 0.0058, 0.9116, 0.8753], ["Si", 0.6972, 0.9357, 0.9429], ["La", 0.2426, 0.0511, 0.9312], ["O", 0.7119, 0.8278, 0.9626], ["O", 0.0949, 0.4341, 0.9345], ["Si", 0.1818, 0.6746, 0.7315], ["O", 0.5769, 0.4706, 0.7311], ["O", 0.9658, 0.3131, 0.677], ["O", 0.2294, 0.4987, 0.6691], ["O", 0.3293, 0.1297, 0.6349], ["O", 0.7188, 0.4533, 0.7714], ["O", 0.1149, 0.646, 0.6995], ["O", 0.1674, 0.3324, 0.7729], ["La", 0.9887, 0.7065, 0.6749], ["Si", 0.6167, 0.9223, 0.6566], ["N", 0.1088, 0.7593, 0.7488], ["Si", 0.8027, 0.2188, 0.6668], ["Si", 0.1922, 0.0032, 0.6482], ["O", 0.0362, 0.9313, 0.8411], ["N", 0.5028, 0.8508, 0.8778], ["O", 0.0876, 0.4065, 0.8799], ["N", 0.3556, 0.7897, 0.7324]]}, "structure_after_r2scan": {"lattice_angstrom": [[9.567, 5.524, 0.0], [-9.567, 5.524, 0.0], [0.0, 0.0, 46.915]], "sites_fractional": [["Ga", 0.0011, 0.4984, 0.5987], ["Ga", 0.1692, 0.8354, 0.5971], ["Ga", 0.0059, 0.0038, 0.6006], ["Ga", 0.1597, 0.3276, 0.5963], ["Ga", 0.335, 0.6672, 0.5915], ["Ga", 0.3388, 0.1666, 0.5973], ["Ga", 0.5019, 0.5004, 0.5975], ["Ga", 0.6699, 0.8315, 0.599], ["Ga", 0.5048, 0.9988, 0.6004], ["Ga", 0.6683, 0.3343, 0.6004], ["Ga", 0.8348, 0.6671, 0.5966], ["Ga", 0.8321, 0.1759, 0.5989], ["N", 0.1673, 0.6674, 0.5844], ["N", 0.3391, 0.9971, 0.5842], ["N", 0.1696, 0.1662, 0.5843], ["N", 0.3316, 0.4974, 0.5849], ["N", 0.5034, 0.8326, 0.5842], ["N", 0.5017, 0.334, 0.5841], ["N", 0.6686, 0.6685, 0.5834], ["N", 0.8379, 0.0063, 0.5872], ["N", 0.6622, 0.1668, 0.5845], ["N", 0.8368, 0.4997, 0.5847], ["N", 0.001, 0.8359, 0.5846], ["N", 0.9973, 0.3351, 0.5826], ["Ga", 0.1647, 0.6666, 0.5421], ["Ga", 0.3352, 0.9999, 0.543], ["Ga", 0.1668, 0.1657, 0.5429], ["Ga", 0.3333, 0.498, 0.5422], ["Ga", 0.5024, 0.8358, 0.5423], ["Ga", 0.5007, 0.3329, 0.543], ["Ga", 0.6672, 0.6674, 0.5425], ["Ga", 0.835, 0.0019, 0.5441], ["Ga", 0.6656, 0.1672, 0.5433], ["Ga", 0.8331, 0.499, 0.5432], ["Ga", 0.9996, 0.8342, 0.543], ["Ga", 0.9986, 0.3334, 0.5422], ["N", 0.0, 0.5, 0.5291], ["N", 0.1667, 0.8333, 0.5291], ["N", 0.0, 0.0, 0.5291], ["N", 0.1667, 0.3333, 0.5291], ["N", 0.3333, 0.6667, 0.5291], ["N", 0.3333, 0.1667, 0.5291], ["N", 0.5, 0.5, 0.5291], ["N", 0.6667, 0.8333, 0.5291], ["N", 0.5, 0.0, 0.5291], ["N", 0.6667, 0.3333, 0.5291], ["N", 0.8333, 0.6667, 0.5291], ["N", 0.8333, 0.1667, 0.5291], ["Ga", 0.0, 0.5, 0.4873], ["Ga", 0.1667, 0.8333, 0.4873], ["Ga", 0.0, 0.0, 0.4873], ["Ga", 0.1667, 0.3333, 0.4873], ["Ga", 0.3333, 0.6667, 0.4873], ["Ga", 0.3333, 0.1667, 0.4873], ["Ga", 0.5, 0.5, 0.4873], ["Ga", 0.6667, 0.8333, 0.4873], ["Ga", 0.5, 0.0, 0.4873], ["Ga", 0.6667, 0.3333, 0.4873], ["Ga", 0.8333, 0.6667, 0.4873], ["Ga", 0.8333, 0.1667, 0.4873], ["N", 0.1667, 0.6667, 0.4737], ["N", 0.3333, 1.0, 0.4737], ["N", 0.1667, 0.1667, 0.4737], ["N", 0.3333, 0.5, 0.4737], ["N", 0.5, 0.8333, 0.4737], ["N", 0.5, 0.3333, 0.4737], ["N", 0.6667, 0.6667, 0.4737], ["N", 0.8333, 1.0, 0.4737], ["N", 0.6667, 0.1667, 0.4737], ["N", 0.8333, 0.5, 0.4737], ["N", 0.0, 0.8333, 0.4737], ["N", 1.0, 0.3333, 0.4737], ["Ga", 0.1667, 0.6667, 0.432], ["Ga", 0.3333, 1.0, 0.432], ["Ga", 0.1667, 0.1667, 0.432], ["Ga", 0.3333, 0.5, 0.432], ["Ga", 0.5, 0.8333, 0.432], ["Ga", 0.5, 0.3333, 0.432], ["Ga", 0.6667, 0.6667, 0.432], ["Ga", 0.8333, 1.0, 0.432], ["Ga", 0.6667, 0.1667, 0.432], ["Ga", 0.8333, 0.5, 0.432], ["Ga", 0.0, 0.8333, 0.432], ["Ga", 1.0, 0.3333, 0.432], ["N", 0.0, 0.5, 0.4183], ["N", 0.1667, 0.8333, 0.4183], ["N", 0.0, 0.0, 0.4183], ["N", 0.1667, 0.3333, 0.4183], ["N", 0.3333, 0.6667, 0.4183], ["N", 0.3333, 0.1667, 0.4183], ["N", 0.5, 0.5, 0.4183], ["N", 0.6667, 0.8333, 0.4183], ["N", 0.5, 0.0, 0.4183], ["N", 0.6667, 0.3333, 0.4183], ["N", 0.8333, 0.6667, 0.4183], ["N", 0.8333, 0.1667, 0.4183], ["Ga", 0.0, 0.5, 0.3766], ["Ga", 0.1667, 0.8333, 0.3766], ["Ga", 0.0, 0.0, 0.3766], ["Ga", 0.1667, 0.3333, 0.3766], ["Ga", 0.3333, 0.6667, 0.3766], ["Ga", 0.3333, 0.1667, 0.3766], ["Ga", 0.5, 0.5, 0.3766], ["Ga", 0.6667, 0.8333, 0.3766], ["Ga", 0.5, 0.0, 0.3766], ["Ga", 0.6667, 0.3333, 0.3766], ["Ga", 0.8333, 0.6667, 0.3766], ["Ga", 0.8333, 0.1667, 0.3766], ["N", 0.1667, 0.6667, 0.363], ["N", 0.3333, 1.0, 0.363], ["N", 0.1667, 0.1667, 0.363], ["N", 0.3333, 0.5, 0.363], ["N", 0.5, 0.8333, 0.363], ["N", 0.5, 0.3333, 0.363], ["N", 0.6667, 0.6667, 0.363], ["N", 0.8333, 1.0, 0.363], ["N", 0.6667, 0.1667, 0.363], ["N", 0.8333, 0.5, 0.363], ["N", 0.0, 0.8333, 0.363], ["N", 1.0, 0.3333, 0.363], ["H", 0.3333, 1.0, 0.3412], ["H", 0.1667, 0.1667, 0.3412], ["H", 0.3333, 0.5, 0.3412], ["H", 0.5, 0.8333, 0.3412], ["H", 0.6667, 0.6667, 0.3412], ["H", 0.6667, 0.1667, 0.3412], ["H", 0.8333, 0.5, 0.3412], ["H", 0.0, 0.8333, 0.3412], ["H", 1.0, 0.3333, 0.3412], ["Ga", 0.0006, 0.5096, 0.9978], ["Ga", 0.1592, 0.8431, 0.0006], ["Ga", 0.0138, 0.993, 0.0012], ["Ga", 0.1841, 0.3226, 0.9959], ["Ga", 0.3329, 0.6675, 0.0022], ["Ga", 0.3321, 0.1702, 0.9954], ["Ga", 0.5017, 0.498, 0.9997], ["Ga", 0.6701, 0.8325, 0.0008], ["Ga", 0.4921, 0.0128, 0.9997], ["Ga", 0.6657, 0.3335, 0.9988], ["Ga", 0.8289, 0.6592, 0.007], ["Ga", 0.8298, 0.1583, 0.9977], ["N", 0.1649, 0.6729, 0.0129], ["N", 0.3262, 0.0007, 0.015], ["N", 0.1651, 0.161, 0.0157], ["N", 0.3343, 0.4987, 0.0133], ["N", 0.5034, 0.8423, 0.012], ["N", 0.5016, 0.3313, 0.0132], ["N", 0.6644, 0.6647, 0.0146], ["N", 0.8424, 0.0001, 0.0125], ["N", 0.6705, 0.1691, 0.0128], ["N", 0.8307, 0.4936, 0.015], ["N", 0.9898, 0.8222, 0.017], ["N", 0.0051, 0.3346, 0.007], ["Ga", 0.1657, 0.6681, 0.0548], ["Ga", 0.3324, 0.001, 0.0555], ["Ga", 0.1675, 0.1667, 0.0557], ["Ga", 0.3329, 0.4984, 0.0548], ["Ga", 0.5006, 0.8359, 0.0546], ["Ga", 0.4993, 0.3316, 0.0545], ["Ga", 0.6648, 0.666, 0.0562], ["Ga", 0.8359, 0.0011, 0.0546], ["Ga", 0.6672, 0.1673, 0.0547], ["Ga", 0.8326, 0.4973, 0.0562], ["Ga", 0.0001, 0.8335, 0.0575], ["Ga", 0.0018, 0.3333, 0.0529], ["N", 0.0, 0.5, 0.069], ["N", 0.1667, 0.8333, 0.069], ["N", 0.0, 0.0, 0.069], ["N", 0.1667, 0.3333, 0.069], ["N", 0.3333, 0.6667, 0.069], ["N", 0.3333, 0.1667, 0.069], ["N", 0.5, 0.5, 0.069], ["N", 0.6667, 0.8333, 0.069], ["N", 0.5, 0.0, 0.069], ["N", 0.6667, 0.3333, 0.069], ["N", 0.8333, 0.6667, 0.069], ["N", 0.8333, 0.1667, 0.069], ["Ga", 0.0, 0.5, 0.1107], ["Ga", 0.1667, 0.8333, 0.1107], ["Ga", 0.0, 0.0, 0.1107], ["Ga", 0.1667, 0.3333, 0.1107], ["Ga", 0.3333, 0.6667, 0.1107], ["Ga", 0.3333, 0.1667, 0.1107], ["Ga", 0.5, 0.5, 0.1107], ["Ga", 0.6667, 0.8333, 0.1107], ["Ga", 0.5, 0.0, 0.1107], ["Ga", 0.6667, 0.3333, 0.1107], ["Ga", 0.8333, 0.6667, 0.1107], ["Ga", 0.8333, 0.1667, 0.1107], ["N", 0.1667, 0.6667, 0.1244], ["N", 0.3333, 1.0, 0.1244], ["N", 0.1667, 0.1667, 0.1244], ["N", 0.3333, 0.5, 0.1244], ["N", 0.5, 0.8333, 0.1244], ["N", 0.5, 0.3333, 0.1244], ["N", 0.6667, 0.6667, 0.1244], ["N", 0.8333, 1.0, 0.1244], ["N", 0.6667, 0.1667, 0.1244], ["N", 0.8333, 0.5, 0.1244], ["N", 0.0, 0.8333, 0.1244], ["N", 1.0, 0.3333, 0.1244], ["Ga", 0.1667, 0.6667, 0.1661], ["Ga", 0.3333, 1.0, 0.1661], ["Ga", 0.1667, 0.1667, 0.1661], ["Ga", 0.3333, 0.5, 0.1661], ["Ga", 0.5, 0.8333, 0.1661], ["Ga", 0.5, 0.3333, 0.1661], ["Ga", 0.6667, 0.6667, 0.1661], ["Ga", 0.8333, 1.0, 0.1661], ["Ga", 0.6667, 0.1667, 0.1661], ["Ga", 0.8333, 0.5, 0.1661], ["Ga", 0.0, 0.8333, 0.1661], ["Ga", 1.0, 0.3333, 0.1661], ["N", 0.0, 0.5, 0.1797], ["N", 0.1667, 0.8333, 0.1797], ["N", 0.0, 0.0, 0.1797], ["N", 0.1667, 0.3333, 0.1797], ["N", 0.3333, 0.6667, 0.1797], ["N", 0.3333, 0.1667, 0.1797], ["N", 0.5, 0.5, 0.1797], ["N", 0.6667, 0.8333, 0.1797], ["N", 0.5, 0.0, 0.1797], ["N", 0.6667, 0.3333, 0.1797], ["N", 0.8333, 0.6667, 0.1797], ["N", 0.8333, 0.1667, 0.1797], ["Ga", 0.0, 0.5, 0.2214], ["Ga", 0.1667, 0.8333, 0.2214], ["Ga", 0.0, 0.0, 0.2214], ["Ga", 0.1667, 0.3333, 0.2214], ["Ga", 0.3333, 0.6667, 0.2214], ["Ga", 0.3333, 0.1667, 0.2214], ["Ga", 0.5, 0.5, 0.2214], ["Ga", 0.6667, 0.8333, 0.2214], ["Ga", 0.5, 0.0, 0.2214], ["Ga", 0.6667, 0.3333, 0.2214], ["Ga", 0.8333, 0.6667, 0.2214], ["Ga", 0.8333, 0.1667, 0.2214], ["N", 0.1667, 0.6667, 0.2351], ["N", 0.3333, 1.0, 0.2351], ["N", 0.1667, 0.1667, 0.2351], ["N", 0.3333, 0.5, 0.2351], ["N", 0.5, 0.8333, 0.2351], ["N", 0.5, 0.3333, 0.2351], ["N", 0.6667, 0.6667, 0.2351], ["N", 0.8333, 1.0, 0.2351], ["N", 0.6667, 0.1667, 0.2351], ["N", 0.8333, 0.5, 0.2351], ["N", 0.0, 0.8333, 0.2351], ["N", 1.0, 0.3333, 0.2351], ["H", 0.3333, 1.0, 0.2568], ["H", 0.1667, 0.1667, 0.2568], ["H", 0.3333, 0.5, 0.2568], ["H", 0.5, 0.8333, 0.2568], ["H", 0.6667, 0.6667, 0.2568], ["H", 0.6667, 0.1667, 0.2568], ["H", 0.8333, 0.5, 0.2568], ["H", 0.0, 0.8333, 0.2568], ["H", 1.0, 0.3333, 0.2568], ["O", 0.538, 0.9007, 0.935], ["O", 0.7992, 0.6153, 0.9267], ["O", 0.5365, 0.976, 0.6382], ["Si", 0.5014, 0.8888, 0.7153], ["La", 0.6042, 0.1647, 0.93], ["Si", 0.4679, 0.1645, 0.8475], ["O", 0.6681, 0.7212, 0.7192], ["O", 0.8324, 0.721, 0.7587], ["Si", 0.57, 0.3589, 0.757], ["O", 0.8039, 0.2399, 0.6338], ["N", 0.2748, 0.2675, 0.965], ["O", 0.8582, 0.9654, 0.7411], ["Si", 0.5906, 0.5629, 0.7071], ["La", 0.4671, 0.4887, 0.8178], ["N", 0.1815, 0.1492, 0.8064], ["O", 0.1861, 0.6645, 0.7981], ["O", 0.6603, 0.3768, 0.6379], ["Si", 0.1044, 0.7444, 0.7853], ["O", 0.3049, 0.0483, 0.8452], ["O", 0.8301, 0.0809, 0.8583], ["O", 0.5509, 0.2063, 0.8793], ["O", 0.9719, 0.593, 0.9642], ["O", 0.1631, 0.8475, 0.6364], ["N", 0.4321, 0.3244, 0.7778], ["Si", 0.4021, 0.3912, 0.9426], ["O", 0.1989, 0.1269, 0.7463], ["O", 0.7727, 0.9562, 0.9124], ["La", 0.9992, 0.2048, 0.8166], ["La", 0.6175, 0.9605, 0.8308], ["Si", 0.2804, 0.4053, 0.6895], ["O", 0.5261, 0.5194, 0.6359], ["O", 0.0494, 0.0065, 0.6398], ["O", 0.152, 0.6188, 0.8517], ["Si", 0.2686, 0.5731, 0.9363], ["O", 0.3425, 0.4854, 0.9276], ["O", 0.7562, 0.0915, 0.9596], ["Si", 0.879, 0.0754, 0.8907], ["Si", 0.8255, 0.8082, 0.7323], ["Si", 0.1137, 0.5375, 0.8201], ["N", 0.6574, 0.0314, 0.7333], ["O", 0.853, 0.765, 0.8782], ["O", 0.6093, 0.677, 0.8977], ["Si", 0.2196, 0.5272, 0.8637], ["Si", 0.4222, 0.8516, 0.9078], ["La", 0.0357, 0.0928, 0.6921], ["O", 0.1806, 0.903, 0.7988], ["O", 0.6846, 0.5503, 0.6815], ["O", 0.4358, 0.5202, 0.698], ["O", 0.1136, 0.8868, 0.8953], ["O", 0.5779, 0.728, 0.8403], ["N", 0.4403, 0.3055, 0.9161], ["O", 0.6645, 0.8263, 0.6376], ["O", 0.0422, 0.5167, 0.6378], ["Si", 0.0841, 0.4108, 0.6534], ["Si", 0.8468, 0.5115, 0.9417], ["O", 0.7213, 0.3763, 0.9589], ["O", 0.2138, 0.4623, 0.8303], ["Si", 0.7354, 0.6408, 0.8972], ["O", 0.9467, 0.6537, 0.7986], ["O", 0.1246, 0.511, 0.7466], ["O", 0.474, 0.0218, 0.7034], ["O", 0.0115, 0.0484, 0.8887], ["Si", 0.796, 0.605, 0.7839], ["Si", 0.9985, 0.3817, 0.9114], ["O", 0.5354, 0.4985, 0.9617], ["Si", 0.8021, 0.068, 0.7534], ["Si", 0.0998, 0.3567, 0.7457], ["Si", 0.6174, 0.1491, 0.7178], ["Si", 0.6627, 0.5181, 0.6472], ["O", 0.2912, 0.6887, 0.9118], ["O", 0.3839, 0.9729, 0.9122], ["O", 0.4577, 0.3143, 0.8515], ["O", 0.5374, 0.8362, 0.6857], ["O", 0.668, 0.49, 0.881], ["O", 0.2479, 0.258, 0.6771], ["Si", 0.2546, 0.2256, 0.7745], ["Si", 0.5247, 0.3427, 0.8853], ["O", 0.8832, 0.4328, 0.915], ["O", 0.9066, 0.2138, 0.9089], ["O", 0.9356, 0.2279, 0.7458], ["O", 0.5621, 0.221, 0.7407], ["O", 0.3208, 0.6627, 0.9643], ["Si", 0.5259, 0.7142, 0.8732], ["O", 0.6828, 0.6057, 0.8048], ["O", 0.9734, 0.3981, 0.8129], ["O", 0.1791, 0.977, 0.6827], ["O", 0.7692, 0.0498, 0.6705], ["O", 0.4618, 0.1108, 0.9679], ["O", 0.5579, 0.1304, 0.8264], ["O", 0.9383, 0.8408, 0.7075], ["O", 0.718, 0.2445, 0.6918], ["Si", 0.1776, 0.0108, 0.8223], ["O", 0.3743, 0.5639, 0.872], ["O", 0.8154, 0.6488, 0.6358], ["O", 0.0967, 0.3014, 0.6326], ["O", 0.789, 0.0555, 0.788], ["O", 0.1712, 0.341, 0.7171], ["La", 0.2661, 0.9736, 0.7309], ["O", 0.1226, 0.9521, 0.9722], ["Si", 0.0065, 0.9021, 0.8759], ["Si", 0.6976, 0.9393, 0.943], ["La", 0.2287, 0.0477, 0.9289], ["O", 0.7073, 0.8281, 0.9627], ["O", 0.1014, 0.4508, 0.9384], ["Si", 0.189, 0.6692, 0.7323], ["O", 0.5815, 0.4576, 0.7308], ["O", 0.968, 0.3084, 0.6775], ["O", 0.2306, 0.4948, 0.6701], ["O", 0.3322, 0.1284, 0.6351], ["O", 0.7252, 0.4446, 0.7716], ["O", 0.1237, 0.6505, 0.7001], ["O", 0.1771, 0.3288, 0.7729], ["La", 0.9948, 0.7037, 0.6749], ["Si", 0.6194, 0.9169, 0.6569], ["N", 0.1191, 0.7544, 0.7503], ["Si", 0.8049, 0.2123, 0.6673], ["Si", 0.1946, 0.0023, 0.6485], ["O", 0.0364, 0.9336, 0.8419], ["N", 0.5064, 0.8547, 0.8777], ["O", 0.0991, 0.4122, 0.8838], ["N", 0.3638, 0.7811, 0.7336]]}, "definitions": "The barrier for holes is the channel's valence edge less the insulator's, and that for electrons is the insulator's conduction edge less the channel's. By our own rule, the glass's valence edge passes over one filled level for every 20 anions, which in oxides usually puts it 0.2 to 0.7 eV under the highest, and with nitrogen can put it further. Its conduction edge passes over up to as many empty levels that are spread over fewer than ten atoms.", "run_times": ["r²SCAN and HSE06 on the channel's crystal (4 atoms): 11 s on 16 vCPUs (Intel Xeon).", "melt, quench and vibrations of the glass with PET-MAD, 6 runs (112 atoms): 2,209 to 2,926 s each on 4 vCPUs (AMD EPYC).", "r²SCAN relaxation of the glass in the DFT code, 6 runs (112 atoms): 128 to 378 s each on 16 vCPUs (AMD EPYC, Intel Xeon).", "levels of the glass in the DFT code, once with HSE06 and twice with dielectric-dependent PBE0, 6 runs (112 atoms): 214 to 426 s each on 16 vCPUs (AMD EPYC).", "melt and quench of the insulator on the channel with PET-MAD, 10 runs (289 atoms): 1,390 to 3,757 s each on 16 vCPUs (AMD EPYC).", "r²SCAN relaxation of the stack in the DFT code, 10 runs (379 atoms): 383 to 1,233 s each on 16 vCPUs (AMD EPYC, Intel Xeon)."]}